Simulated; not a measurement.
{"formula": "NiRh5Zn4", "space_group": "P4/mmm", "property": "magnetic ground state among collinear orders", "method": {"name": "r²SCAN", "program": "dft", "known_error": "On metals of V to Ni other than oxides and halides in our tests, it told rightly whether a magnet has a net moment or is an antiferromagnet in 82 of 96, made strong magnets' net moments 14% too large on average, and gave moments to 13 of 22 that have no magnetic order. Its competing phases and elements may have used any of our builds. Put on one zero, their energies agreed within 0.13 meV per atom in nine of ten, but about one magnetic run in fifty ended in another state."}, "notes": ["The moments are spins alone, and a site's is that within a sphere whose radius is about 0.4 of its atom's shortest bond.", "A label such as Rh1 counts that element's sites, in the structure's order.", "Moments that are too large can reverse the polarisation's sign, as they do in iron.", "In our tests r²SCAN made most magnetic metals' net moments too large, a few by over half. A weak moment can be several times too large, and even a large one may not be real."], "caution": "Some of these results are doubtful; see the notes after them.", "structure": {"cell": {"a": 2.976, "c": 14.863}, "sites": [["Ni", "1a", 0, 0, 0], ["Rh", "1d", 0.5, 0.5, 0.5], ["Rh", "2h", 0.5, 0.5, 0.0957], ["Rh", "2h", 0.5, 0.5, 0.2979], ["Zn", "2g", 0, 0, 0.1981], ["Zn", "2g", 0, 0, 0.3992]], "relaxed_in": "r²SCAN", "starting_structure": "a calculated one from the Alexandria database"}, "values": {"magnetic_order": "ferromagnetic", "kind_of_order_is_decided_in_this_method": false, "net_moment_μB_per_formula_unit": 2.47, "magnetisation_T": 0.22, "site_moments_μB": {"Ni": 1.18, "Rh1": -0.04, "Rh2": 0.66, "Rh3": 0.08}, "spin_polarisation_at_fermi_level_percent": -20, "list_of_orders": [{"order": "parallel spins", "energy_meV_per_magnetic_atom": 0}, {"order": "spins opposed in none of the Ni–Rh2 pairs at 2.54 Å, none of the Ni–Ni pairs at 2.98 Å and all of the Rh2–Rh2 pairs at 12.02 Å", "energy_meV_per_magnetic_atom": 1.6}, {"order": "spins opposed in half of the Ni–Ni pairs at 2.98 Å (no moment on Rh)", "energy_meV_per_magnetic_atom": 39}]}, "ground_state": {"method": "r²SCAN", "program": "dft", "energy_above_hull_meV_per_atom": 19}, "notes_on_the_results": {"notes": ["By their coarse meshes of k-points, the list's energies can be several meV off.", "The polarisation is averaged over about 0.1 eV, and is negative since it favours the minority spin.", "The magnetic order is undecided, since the lowest states are too close to rank with confidence. One of them has opposed spins and no net moment, and the values are for another.", "This is the lowest state found from 15 collinear starts. The list's distances and energies, per magnetic atom, are from rougher runs with fewer k-points, on the structure relaxed from parallel spins. With the full k-points, and relaxed only where that promised a gain, the best other state lies 3.7 meV per magnetic atom higher. The list leaves out further states, from +39 up. The atoms that count as magnetic here are all of the Ni and 2/5 of the Rh."]}}